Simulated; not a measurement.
{"formula": "GaSe2", "space_group": "P-1", "property": "one free layer's structure and bands, and the energy to peel it off the crystal", "method": {"name": "r²SCAN+rVV10, with HSE06 for the gap that is marked so", "program": "dft", "known_error": "In our tests its exfoliation energies lay within the wide scatter of measurements for three crystals and 35% under the one measurement for a fourth, the gaps of 11 monolayers were on average a fifth narrower than tunnelling spectra give on a substrate (which itself narrows them), and the ionisation energies of three dichalcogenides were within 0.15 eV of the usual values on a substrate, so that with the narrow gaps their affinities came out 0.4 to 0.6 eV too large, while wide-gap BN's ionisation energy was 1.5 eV too small. Those tests were all without HSE06."}, "notes": ["Here k is in the reciprocal vectors of the layer's cell.", "The layer's values leave out spin–orbit coupling.", "The shortest contact between the crystal's layers is Se–Se.", "The layer was relaxed with about 14 Å of vacuum between its images, keeping its symmetry, and wasn't tested for distortions or unstable vibrations. Its cell is converged to about 0.3% by its stress, with any steps made between relaxations in fixed cells.", "The space group and the ground state are the bulk crystal's, as are the sizes of the errors in the later notes, though their warnings about the method hold for the layer too."], "caution": "Some of these results are doubtful; see the notes after them.", "values": {"exfoliation_energy_meV_per_Å2": 19.3, "exfoliation_energy_meV_per_atom": 86, "layer_band_gap_eV": 1.08, "layer_gap_is_direct": null, "layer_least_direct_gap_eV": 1.14, "layer_least_direct_gap_at": "Γ", "layer_band_gap_hse06_eV": 1.69, "layer_ionisation_energy_eV": 4.88, "layer_electron_affinity_eV": 3.8, "layer_magnetic_order": "none", "layer_thickness_between_outermost_nuclei_Å": 3.2, "layer_strain_when_freed_percent": {"least": -1.8, "greatest": 3.4}, "layer_spacing_in_the_crystal_Å": 5.73, "shortest_contact_between_layers_Å": 3.43}, "structure": {"free_layer": {"layer_group_in_its_standard_setting": "p-1", "cell": {"a": 3.838, "b": 7.12, "gamma": 95.78}, "columns": ["element", "x", "y", "height_Å"], "atoms": [["Ga", 0.7741, 0.1504, -0.733], ["Ga", 0.2259, 0.8496, 0.733], ["Se", 0.2454, 0.9678, -1.599], ["Se", 0.876, 0.476, -1.084], ["Se", 0.124, 0.524, 1.084], ["Se", 0.7546, 0.0322, 1.599]], "relaxed_in": "r²SCAN+rVV10"}, "bulk_crystal": {"cell": {"a": 3.841, "b": 6.063, "c": 6.974, "alpha": 71.7, "beta": 86.9, "gamma": 84.01}, "sites": [["Ga", "2i", 0.2142, 0.1359, 0.1177], ["Se", "2i", 0.0925, 0.1928, 0.4316], ["Se", "2i", 0.2927, 0.7246, 0.1118]], "relaxed_in": "r²SCAN+rVV10", "starting_structure": "a calculated one from the Alexandria database"}}, "ground_state": {"method": "r²SCAN+rVV10", "program": "dft", "energy_above_hull_meV_per_atom": 99, "magnetic_order": "none"}, "notes_on_the_results": {"notes": ["The layer's gap comes out indirect, with its valence top at a point near k = (0.11, 0.07) and its conduction bottom at Γ, but by under 0.1 eV, too little for the method to settle.", "In HSE06, by the DFT code, at the same positions and without spin–orbit coupling, the layer's gap is 1.69 eV, direct or nearly so. The crystal's gap in HSE06 is 1.43 eV.", "The remaining notes are on the crystal's structure and ground state.", "At its size, the gap in r²SCAN+rVV10 is typically 20 to 40% too narrow, by our tests, and can be under half the real one."]}, "run_times": {"this_property": ["r²SCAN+rVV10 single point, 11 runs (6 atoms, 280 k-points): 7 to 13 s each on 16 vCPUs (AMD EPYC), summing to 93 s.", "r²SCAN+rVV10 single point, 2 runs (6 atoms, cell with vacuum): 10 s (24 k-points) and 14 s (40 k-points) on 4 vCPUs (AMD EPYC).", "r²SCAN+rVV10 relaxation in a fixed cell, 11 runs (6 atoms, 40 k-points, cell with vacuum): from 7 s to 11 s (both of those: 5 steps) on 16 vCPUs (AMD EPYC), summing to 98 s.", "r²SCAN+rVV10 single point with band energies, 2 runs (6 atoms, 24 k-points, cell with vacuum): 9 s (bands at 42 k-points) and 11 s (bands at 79 k-points) on 16 vCPUs (AMD EPYC).", "HSE06 single point with band energies (6 atoms, 32 k-points, bands at 2 k-points, cell with vacuum): 15 s on 32 vCPUs (AMD EPYC).", "HSE06 single point with band energies (6 atoms, 112 k-points, bands at 3 k-points): 22 s on 16 vCPUs (AMD EPYC).", "Together these used 72 vCPU-minutes."]}}